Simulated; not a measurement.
{"formula": "TaS3", "space_group": "P2_1/m", "property": "lattice thermal conductivity", "of": {"temperature_K": 300}, "method": {"name": "the phonons' Boltzmann equation with three-phonon, four-phonon and isotope scattering, and wave-like tunnelling between branches, on forces from r²SCAN+rVV10", "program": "The DFT code, phono3py 4.13 and FourPhonon 1.3, with our own scripts for the force constants", "known_error": "In our test of r²SCAN+rVV10 near 300 K on 14 crystals of layers or chains, and none of molecules, it was typically a factor of 1.4 from the measured value, and mostly too high."}, "notes": ["The conductivity is a mean over directions, for the perfect lattice as it is at 0 K, whether or not that survives to this temperature.", "The force constants were fitted to the forces in 86 randomly displaced supercells, without the long-range forces of Born charges, for which the crystal's gap in r²SCAN+rVV10 is too narrow.", "Across weak bonds the value is the least sure: in three layered crystals, other random supercells moved it by 11 to 24%, and the ratio of the best direction to the worst by up to 37%.", "The strongest bonds set the cubic forces' share, which says little of a loosely held atom.", "The carriers' medians are weighted by the heat that each mode carries, and that of the free path needn't be the product of the other two. These medians follow whichever modes still carry the heat, so more scattering can raise them.", "The carriers' speed along a direction is only its part that way, and the figures that name no direction are of the mean.", "Branches are counted from the lowest at each wavevector.", "The phonons' mesh has 425 wavevectors, and a listed mode's share of the heat is that of all its equivalent wavevectors together. The modes nearest Γ also stand for the longer waves that the mesh misses, so their shares, and those of the lowest frequencies, depend on the mesh.", "Tunnelling between branches is in the conductivity, and is left out of the shares of the heat and of the medians.", "An element's sites are numbered in the order in which the structure lists them.", "Wavevectors q are in the reciprocal axes of the conventional cell.", "The values leave out spin–orbit coupling.", "The remaining notes are on the crystal's structure and ground state.", "A crystal with this formula and space group has been made, but this one began from another, predicted structure, and needn't have the same arrangement of atoms."], "caution": "The crystal's structure or ground state is in some doubt; see the notes after the results.", "values": {"conductivity_W_per_m_K": 6.6, "conductivity_by_axis_W_per_m_K": {"a": 3.1, "b": 13, "c": 2.9}, "principal_conductivities_W_per_m_K": [1.6, 5.5, 13], "isotopically_pure_conductivity_W_per_m_K": 6.6, "conductivity_in_100_nm_grains_W_per_m_K": 3.3, "conductivity_by_axis_within_one_100_nm_grain_W_per_m_K": {"a": 1.3, "b": 6.6, "c": 1.3}, "frequency_below_which_heat_is_carried_in_100_nm_grains_cm-1": {"50%": 55, "90%": 227}, "percent_of_heat_by_the_lowest_three_branches_in_100_nm_grains": 60, "lattice_thermal_diffusivity_mm2_per_s": 3.4, "isochoric_heat_capacity_MJ_per_m3_K": 1.95, "heat_carriers": {"median_free_path_nm": 110, "median_speed_km_per_s": 2.6, "median_lifetime_ps": 36, "percent_of_heat_capacity_that_carries_half_the_heat": 0.51}, "heat_carriers_along_the_best_direction": {"median_speed_km_per_s": 2.5, "median_lifetime_ps": 29, "percent_of_heat_capacity_that_carries_half_the_heat": 0.41}, "heat_carriers_along_the_worst_direction": {"median_speed_km_per_s": 1.3, "median_lifetime_ps": 87, "percent_of_heat_capacity_that_carries_half_the_heat": 0.07}, "frequency_below_which_heat_is_carried_cm-1": {"50%": 36, "90%": 120}, "percent_of_heat_by_frequency_cm-1": {"0 to 25": 25, "25 to 50": 46, "50 to 75": 12, "75 to 100": 3, "100 to 125": 5, "125 to 150": 3, "150 to 175": 1, "175 to 200": 0, "200 to 225": 1, "225 to 250": 1, "over 250": 4}, "percent_of_heat_by_branch": {"1": 27, "2": 26, "3": 25, "4": 5, "5": 3, "6": 1, "7 to 48": 13}, "modes_that_carry_the_most_heat": [{"branch": 3, "at": "q = (1/5, 1/17, −1/5)", "equivalent_wavevectors": 4, "frequency_cm-1": 35, "speed_km_per_s": 5.1, "lifetime_ps": 84, "percent_of_heat": 7.2}, {"branch": 3, "at": "q = (0, 1/17, 0)", "equivalent_wavevectors": 2, "frequency_cm-1": 34, "speed_km_per_s": 5.7, "lifetime_ps": 96, "percent_of_heat": 4.8}, {"branch": 2, "at": "q = (0, 0, 1/5)", "equivalent_wavevectors": 2, "frequency_cm-1": 18, "speed_km_per_s": 3.0, "lifetime_ps": 180, "percent_of_heat": 3.1}, {"branch": 2, "at": "q = (0, 1/17, 0)", "equivalent_wavevectors": 2, "frequency_cm-1": 18, "speed_km_per_s": 3.2, "lifetime_ps": 180, "percent_of_heat": 2.8}, {"branch": 2, "at": "q = (1/5, 0, 0)", "equivalent_wavevectors": 2, "frequency_cm-1": 20, "speed_km_per_s": 3.0, "lifetime_ps": 150, "percent_of_heat": 2.7}, {"branch": 1, "at": "q = (0, 1/17, 0)", "equivalent_wavevectors": 2, "frequency_cm-1": 10, "speed_km_per_s": 2.1, "lifetime_ps": 370, "percent_of_heat": 2.5}, {"branch": 1, "at": "q = (1/5, 1/17, −1/5)", "equivalent_wavevectors": 4, "frequency_cm-1": 21, "speed_km_per_s": 2.8, "lifetime_ps": 94, "percent_of_heat": 2.5}, {"branch": 2, "at": "q = (2/5, 1/17, −2/5)", "equivalent_wavevectors": 4, "frequency_cm-1": 36, "speed_km_per_s": 3.8, "lifetime_ps": 63, "percent_of_heat": 2.2}], "heat_capacity_weighted_anharmonic_linewidth_percent_of_frequency": 2.4, "cubic_forces_at_classical_thermal_displacements_percent_of_harmonic": 13, "four_phonon_percent_of_heat_carrying_phonons_scattering": 12, "tunnelling_percent_of_conductivity": 3}, "structure": {"cell": {"a": 9.404, "b": 3.386, "c": 9.869, "beta": 107.43}, "sites": [["Ta", "2e", 0.0529, 0.25, 0.3294], ["Ta", "2e", 0.37, 0.25, 0.8078], ["S", "2e", 0.1157, 0.25, 0.6028], ["S", "2e", 0.4307, 0.25, 0.0896], ["S", "2e", 0.5901, 0.25, 0.3679], ["S", "2e", 0.7387, 0.25, 0.6007], ["S", "2e", 0.7983, 0.25, 0.1297], ["S", "2e", 0.9188, 0.25, 0.8396]], "relaxed_in": "r²SCAN+rVV10", "starting_structure": "a guess, made by putting other elements into another crystal's structure, and relaxing or resizing it with learned potentials"}, "ground_state": {"method": "r²SCAN+rVV10", "program": "dft", "energy_above_hull_meV_per_atom": 8, "magnetic_order": "none"}, "notes_on_the_results": {"notes": ["The direction of the lowest principal value lies 35° from c.", "The conductivity would be 18% higher without four-phonon scattering, and 1% lower in the relaxation-time approximation.", "Our own correction for the longest sound waves, which phono3py's mesh samples poorly, gives 16% of the conductivity.", "The grains' walls are taken to scatter every phonon. The conductivity in grains includes 0.20 W/(m K) of tunnelling, which was calculated again with the walls' scattering added to the modes' widths. The values by axis within one grain include tunnelling.", "By the fitted force constants, the lowest optical mode at Γ is 66 cm⁻¹, with 69% of its kinetic energy on Ta (42% on Ta2 and 27% on Ta1) and 31% on S (12% on S4); and the lowest mode of the waves that double the cell, at q = (1/2, 0, 1/2), is 18 cm⁻¹, moving the atoms mostly along b, with 66% of its kinetic energy on Ta (34% on Ta2 and 32% on Ta1) and 34% on S. Under 40 cm⁻¹ the fit can be off by tens of cm⁻¹, and can hide a weak instability. A mode can be low because its atoms are heavy, so these shares needn't show which atom is held most loosely.", "A separate calculation of its harmonic spectrum, by frozen waves, found no imaginary mode at its own wavevectors.", "The remaining notes are on the crystal's structure and ground state.", "The crystal lies 8 meV per atom above another structure of this formula, a measured one (COD 4514335) in space group P2_1/m too but with its atoms arranged differently.", "In r²SCAN+rVV10, a gap as narrow as this crystal's is often half the real one, or less."]}, "run_times": {"this_property": ["Drawing of randomly displaced supercells: 2 s on 4 vCPUs (AMD EPYC).", "r²SCAN+rVV10 single point, 90 runs: from 12 s (48 atoms, 24 k-points) to 59 s (80 atoms, 32 k-points) on 16 vCPUs (AMD EPYC), summing to 46 min.", "phono3py and FourPhonon, phonon Boltzmann transport with three-phonon scattering and randomly sampled four-phonon processes, after a fit of force constants to given forces (16 atoms, 425 three-phonon q-points): 4.8 min on 16 vCPUs (AMD EPYC).", "Together these used 14 vCPU-hours."]}}